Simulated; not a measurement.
{"formula": "MnRhCuAu", "space_group": "I-4m2", "property": "magnetic ground state among collinear orders", "method": {"name": "r²SCAN", "program": "dft", "known_error": "On metals of V to Ni other than oxides and halides in our tests, it told rightly whether a magnet has a net moment or is an antiferromagnet in 82 of 96, made strong magnets' net moments 14% too large on average, and gave moments to 13 of 22 that have no magnetic order. Its competing phases and elements may have used any of our builds. Put on one zero, their energies agreed within 0.13 meV per atom in nine of ten, but about one magnetic run in fifty ended in another state."}, "notes": ["The moments are spins alone, and a site's is that within a sphere whose radius is about 0.4 of its atom's shortest bond.", "The values with spin–orbit coupling rest on a further run, with no atom moved and the spins started along c. All the others leave it out.", "Plain r²SCAN's moments in the antiferromagnetic metals that we tested were about right where the measured ones are large, but 1 to 2 μB too high where those are about 2 μB or less. Plain r²SCAN also gives moments, small or large, to many metals that have no magnetic order."], "caution": "Some of these results are doubtful; see the notes after them.", "values": {"magnetic_order": "antiferromagnetic", "kind_of_order_is_decided_in_this_method": true, "net_moment_μB_per_formula_unit": 0.0, "site_moments_μB": {"Mn": [4.01, -4.01], "Rh": [0.27, -0.27, 0.0], "Cu": [0.04, -0.04], "Au": [0.1, -0.1, 0.0]}, "with_spin_orbit": {"sizes_of_spin_moments_μB": {"Mn": 4.0, "Rh": {"from": 0.0, "to": 0.27}}}, "without_it_on_the_same_k_points": {"sizes_of_spin_moments_μB": {"Mn": 4.01, "Rh": {"from": 0.0, "to": 0.29}}}, "list_of_orders_from_another_structure_or_filling": [{"order": "the ground state's order (spins opposed in 1/3 of the Mn–Mn pairs at 4.32 Å and 1/3 at 6.11 Å)", "energy_meV_per_magnetic_atom": -1.9}, {"order": "parallel spins", "energy_meV_per_magnetic_atom": 0}, {"order": "spins opposed in half of the Mn–Mn pairs at 4.32 Å and all at 6.11 Å", "energy_meV_per_magnetic_atom": 15.6}, {"order": "spins opposed in 2/3 of the Mn–Mn pairs at 4.32 Å and none at 6.11 Å", "energy_meV_per_magnetic_atom": 20}]}, "structure": {"cell": {"a": 3.985, "c": 7.191}, "sites": [["Mn", "2a", 0, 0, 0], ["Rh", "2c", 0, 0.5, 0.25], ["Cu", "2b", 0, 0, 0.5], ["Au", "2d", 0, 0.5, 0.75]], "relaxed_in": "r²SCAN", "starting_structure": "a calculated one from the Open Quantum Materials Database"}, "ground_state": {"method": "r²SCAN", "program": "dft", "energy_above_hull_meV_per_atom": 34}, "notes_on_the_results": {"notes": ["By their coarse meshes of k-points, the list's energies can be several meV off.", "The runs in the list of orders had another structure, spin state or filling of the orbitals than the ground state, so their energies don't measure the coupling of its spins.", "The crystal's relaxation began in space group F-43m with 4 atoms in the primitive cell, and didn't keep that symmetry.", "Spins are parallel out to 4.56 Å, and opposed in all of the Mn–Mn pairs at 4.58 Å and in none at 5.64 Å. The spins form (001) layers 3.6 Å apart, two up and two down. In the usual cubic axes of the undistorted crystal, they are (100) layers.", "This is the lowest state found from six collinear starts. The list's distances and energies, per Mn, are from rougher runs with fewer k-points, on the structure to which parallel spins first relaxed. With the two compared states relaxed and with the full k-points, this state lies 36 meV per Mn below parallel spins. The list leaves out further states, from +27 up.", "This order ends lower than in the list, after a relaxation that strains the crystal by up to 16.3%.", "Parallel spins gain 39 meV per Mn by a distortion that changes the crystal's symmetry, to which an opposed order led, and the comparison allows for that."]}}